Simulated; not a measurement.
{"formula": "Sr4Rh3C5", "space_group": "C2/m", "property": "optical response and colour of a metal", "method": {"name": "r²SCAN", "program": "dft", "known_error": "In our tests on 21 metals, its reflectance near 633 nm missed the measured one by 4 percentage points in the median, but by 19 to 28 in copper, TiN and AuAl₂, and in an earlier test by 38 in VN."}, "notes": ["The spectrum is that of independent particles, without local fields or spin–orbit coupling. The free electrons' damping isn't calculated, but taken as 0.1 eV. The transitions between bands are smeared by 0.1 eV, and their lifetimes, which would smooth peaks and dips, are left out.", "A reflectance is a flat surface's at normal incidence, and the colour is that of its mirror reflection in daylight. They and ε are means over polarisations. The film is free-standing and has that mean ε, and the sunlight is AM1.5G. The sphere is far smaller than the wavelength, and a value for a range is a mean over photon energy. The dip is the lowest clear local minimum from 390 to 750 nm, and its place is only rough.", "The lowest plasmon is taken as the first energy at which ε₁ rises through zero with an ε₂ under 2, or under 5 if that zero is sharp. The strongest peak of energy loss can lie far higher. Over 8 eV ε₁ often grazes zero, so the plasmon can be many eV wide, and another zero could have counted. Its energy hasn't been tested against measurement."], "values": {"unscreened_plasma_energy_of_free_electrons_eV": 2.05, "least_unscreened_plasma_energy_over_polarisations_eV": 0.36, "polarisation_of_plasmon_and_onset": "in the direction in which the crystal conducts best", "lowest_plasmon_eV": 11.25, "interband_onset_eV": null, "reflectance_percent": {"450 nm": 37, "550 nm": 37, "633 nm": 36, "650 nm": 35}, "permittivity_at_633_nm": {"ε1": 5.2, "ε2": 8.0}, "dip_in_reflectance": {"wavelength_nm": 700, "reflectance_percent": 32}, "interband_ε2": {"0.5 eV": 23, "0.75 eV": 19, "1 eV": 10, "1.25 eV": 8.6, "1.5 eV": 7.7, "2 eV": 7.9, "3 eV": 7.5, "5 eV": 3.9}, "colour_CIELAB": {"L*": 67, "a*": -1, "b*": 1, "C*": 1}, "sunlight_absorbed_by_an_opaque_piece_percent": 60, "daylight_through_a_10_nm_film_percent": 47, "width_of_hyperbolic_range_eV": 0.35, "absorption_of_a_small_sphere_in_water_um2_per_um3": {"400 to 700 nm": 20, "700 to 1350 nm": 8.4}, "mean_interband_ε2_from_800_to_2500_nm": 14}, "structure": {"cell": {"a": 11.678, "b": 3.995, "c": 10.524, "beta": 111.53}, "sites": [["Sr", "4i", 0.0975, 0, 0.3969], ["Sr", "4i", 0.2538, 0, 0.8391], ["Rh", "2a", 0, 0, 0], ["Rh", "4i", 0.4587, 0, 0.1652], ["C", "2b", 0, 0.5, 0], ["C", "4i", 0.3307, 0, 0.3929], ["C", "4i", 0.3946, 0, 0.3163]], "relaxed_in": "r²SCAN", "starting_structure": "a calculated one, made by putting other elements into a structure from the Materials Project or the Crystallography Open Database and relaxing it with the learned potential PET-OMat"}, "ground_state": {"method": "r²SCAN", "program": "dft", "energy_above_hull_meV_per_atom": 0, "magnetic_order": "none"}, "notes_on_the_results": {"notes": ["The free electrons' plasma energy is 2.05 eV (3.3 along b, 1.4 along c and 0.4 perpendicular to the bc plane). The plasmon is given for light polarised in the direction in which the crystal conducts best. That polarisation's ε₁ first rises through zero at 1.65 eV, but with an ε₂ of 6.2 that is too damped to count as a plasmon. The lowest zero that is sharp, or has little loss, is the plasmon at 11.25 eV.", "Up to 8 eV, the mean ε₂ of the transitions between bands has local peaks of 8.7 at 2.6 eV and 4.2 at 5.4 eV. For light polarised in the direction in which the crystal conducts best, the ε₂ of the transitions between bands is already over 1 at 0.3 eV, the lowest energy that is looked at, so no onset is given. A clear window, in which it stays under 1 just above the plasmon, is looked for only where the plasmon lies under 5 eV.", "At 633 nm, by axis, ε is 0.08 + 10i along b, 4.5 + 9.4i along c and 11 + 4.2i perpendicular to the bc plane. Depending on the polarisation, the reflectance runs from 28 to 42%, a contrast of 14 points.", "Between 0.5 and 5 eV, a small sphere of it in water absorbs with its most prominent peak at 4.44 eV, where its cross-section for each volume is 59 μm² per μm³ and ε is −2.0 + 3.9i for the polarisation that absorbs most. The sphere's plasmon needs ε₁ near −3.5 and a small ε₂.", "From 0.91 eV to 1.26 eV the crystal is hyperbolic: ε₁ is negative for one polarisation and positive for another, and in both larger in size than ε₂. The loss matters least at 1.04 eV, where ε is −17 + 9.8i along b and 8.6 + 2.6i nearly perpendicular to the bc plane. Its lower end is set by the positive ε₁, and just beyond it ε is 8.1 + 10i along a. Its upper end is set by the negative ε₁, and just beyond it ε is −6.6 + 6.8i along b."]}, "run_times": {"this_property": ["r²SCAN single point with independent-particle optics (12 atoms, 288 k-points, 144-point k-mesh for the optics, 158 bands, k·p interpolation between the k-points): 48 s on 16 vCPUs (AMD EPYC)."]}}